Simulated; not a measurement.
{"formula": "NaBiO3", "space_group": "R-3", "property": "relaxed structure and ground state", "method": {"name": "LAK", "program": "VASP 6.6.1", "in_general": "The crystal is relaxed with density functional theory in VASP, a plane-wave PAW code, using LAK, a meta-GGA functional, with spin. DFT starts from a learned potential's guess (PET-MAD or PET-OMat) where that lies near the starting structure, and from the starting structure too where the guess goes far. A few collinear magnetic orders are tried wherever a moment survives, and the relaxation keeps the starting symmetry unless such an order lowers it. All this is at 0 K, for perfectly ordered crystals, without zero-point energy, spin–orbit coupling, a Hubbard U or long-range dispersion forces. VASP gives the energies, forces and stresses, and our own optimiser moves the atoms and the cell, with the stress corrected for the finite cutoff."}, "values": {"volume_Å3_per_atom": 14.36, "density_g_per_cm3": 6.47, "formation_energy_eV_per_atom": -1.244, "band_gap_eV": 1.62, "least_direct_gap_eV": 1.77, "magnetic_order": "none"}, "structure": {"cell": {"a": 5.626, "c": 15.716}, "sites": [["Na", "6c", 0, 0, 0.1387], ["Bi", "6c", 0, 0, 0.3449], ["O", "18f", 0.0186, 0.3864, 0.9243]], "relaxed_in": "LAK", "starting_structure": "a measured one from the Crystallography Open Database", "before_relaxation": {"space_group": "R-3", "cell": {"a": 5.567, "c": 15.989}, "sites": [["Na", "6c", 0, 0, 0.1446], ["Bi", "6c", 0, 0, 0.3428], ["O", "18f", 0.0174, 0.3888, 0.9256]]}}, "measured": ["Measured at an unlisted temperature: a = 5.567 Å and c = 15.989 Å (Kumada et al., Materials Research Bulletin 35, 2397, 2000; COD 1526788). The relaxed volume is 0.4% larger. In the measured cell, the relaxed fractional coordinates put every atom within 0.10 Å of its measured place."], "notes_on_the_results": {"notes": ["Relaxed NaBiO₃: space group R-3, 10 atoms in the primitive cell, 14.36 Å³ per atom, 6.47 g/cm³", "Neighbours: Na has 6 O (3 at 2.34 and 3 at 2.51 Å) [NaO₆ octahedron, angles 71 to 103°]. Bi has 6 O (3 at 2.11 and 3 at 2.17 Å) [BiO₆ octahedron, angles 80 to 99°]. O has 2 Bi at 2.11 and 2.17 Å and 2 Na at 2.34 and 2.51 Å. The shortest Na–Bi distance is 3.24 Å, Bi–Bi 3.27 Å and Na–Na 3.37 Å.", "Formation energy: −1.244 eV per atom, from bcc Na (space group Im-3m), rhombohedral Bi (space group R-3m) and O₂ molecules.", "Magnetism: no moments survive from a start with parallel spins.", "Band gap (LAK): 1.62 eV, indirect, from a point near k = (0.53, −0.39, 0.33) to Γ. The least direct gap is 1.77 eV, at Γ. Here k is in the reciprocal axes of the conventional cell."]}, "run_times": {"this_calculation": ["VASP, LAK single point, 2 runs (10 atoms): 3.3 min (50 k-points, spin-polarised, light settings) and 5.3 min (162 k-points) on 4 vCPUs (AMD EPYC).", "The learned potential PET-OMat, finite-difference Hessian to precondition DFT's relaxation (10 atoms): 8 s on 4 vCPUs (Intel Xeon).", "VASP, LAK relaxation (10 atoms, 50 k-points, 4 steps): 2.2 min on 16 vCPUs (AMD EPYC).", "VASP, LAK single point with band energies (10 atoms, 4×4×4 k-mesh, bands at 130 k-points): 5.6 min on 16 vCPUs (AMD EPYC).", "Together these used 2.7 vCPU-hours."]}}